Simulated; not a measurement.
{"formula": "Ca2FeMoO6", "space_group": "C2/m", "property": "electric field gradients and quadrupole couplings", "method": {"name": "r²SCAN+U (U = 2.5 eV on Fe and 2.7 eV on Mo)", "program": "dft", "known_error": "In our tests on 74 crystals, none a known magnet or with a U, 83 quadrupole couplings lay typically 10% from the measured ones, but small ones can be far off, and in four salts with nearly degenerate d orbitals Fe's Mössbauer splittings were mostly 1.6 to 3 times too large."}, "notes": ["The gradients are for atoms at rest. Vzz is the tensor's principal value of largest size. A coupling is the size of eQVzz/h, for the isotope's tabulated quadrupole moment Q (Stone, IAEA, INDC(NDS)-0833, 2021). A site's number counts its element's sites in the structure's order.", "The gradients are those of the magnetic state, whose order, uneven filling of the orbitals or slight distortion can give a site a gradient or an asymmetry that the structure's symmetry forbids. Where it makes a site's atoms differ, the largest is given. An NQR line leaves out the hyperfine field of that order, which would split it.", "The remaining notes are on the crystal's structure and ground state.", "In our tests on oxides, the gap in r²SCAN with a U missed measured ones by 0.5 eV on average, and was about as often too wide as too narrow.", "r²SCAN+U can choose the wrong magnetic order, or give one to a crystal that really has none."], "caution": "Some of these results are doubtful; see the notes after them.", "values": {"sites": {"Ca": {"Vzz_1e21_V_per_m2": -2.72, "asymmetry": 0.52, "isotope": "43Ca", "quadrupole_coupling_size_MHz": 2.68, "highest_NQR_line_MHz": 0.558}, "Fe": {"Vzz_1e21_V_per_m2": 16.2, "asymmetry": 0.11}, "Mo": {"Vzz_1e21_V_per_m2": 3.04, "asymmetry": 0.85, "isotope": "95Mo", "quadrupole_coupling_size_MHz": 1.62, "highest_NQR_line_MHz": 0.438}, "O1": {"Vzz_1e21_V_per_m2": 2.44, "asymmetry": 0.63, "Vzz_axis": "at 19° to its shortest bond (to Mo)", "isotope": "17O", "quadrupole_coupling_size_MHz": 1.51, "highest_NQR_line_MHz": 0.424}, "O2": {"Vzz_1e21_V_per_m2": 1.85, "asymmetry": 0.1, "Vzz_axis": "towards a neighbouring Fe", "isotope": "17O", "quadrupole_coupling_size_MHz": 1.15, "highest_NQR_line_MHz": 0.343}}}, "structure": {"cell": {"a": 9.428, "b": 5.53, "c": 5.549, "beta": 125.66}, "sites": [["Ca", "4i", 0.2503, 0, 0.7317], ["Fe", "2a", 0, 0, 0], ["Mo", "2d", 0, 0.5, 0.5], ["O", "4i", 0.2596, 0, 0.1582], ["O", "8j", 0.056, 0.2589, 0.3207]], "relaxed_in": "r²SCAN+U (U = 2.5 eV on Fe and 2.7 eV on Mo)", "starting_structure": "a calculated one from the Alexandria database"}, "ground_state": {"method": "r²SCAN+U", "program": "dft", "energy_above_hull_meV_per_atom": 42, "magnetic_order": "antiferromagnetic"}, "notes_on_the_results": {"notes": ["By Löwdin's projections, O1's p orbital along the axis of Vzz holds 1.64 electrons, and the two across it 1.69 each on average; O2's p orbital along the axis of Vzz holds 1.65 electrons, and the two across it 1.68 each on average. These counts move charge from anions to cations, so they compare only between sites with like neighbours, and to about 0.03 electron. In our tests an imbalance of under 0.2 electron followed the gradient poorly.", "Where the asymmetry is near 1, Vzz's sign and axis say little.", "The remaining notes are on the crystal's structure and ground state.", "Another structure of this formula, a measured one (COD 4002219) in space group P2_1/c, lies 37 meV per atom below the crystal.", "The electrons with a U may settle in several states, and this is the lowest that a search found in this cell."]}, "run_times": {"this_property": ["r²SCAN+U single point with electric field gradients (20 atoms, 192 k-points, spin-polarised): 25 s on 16 vCPUs (Intel Xeon).", "r²SCAN+U single point (20 atoms, 192 k-points, spin-polarised): 26 s on 16 vCPUs (AMD EPYC).", "Together these used 14 vCPU-minutes."]}}